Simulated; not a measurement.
{"formula": "Cu3AsO4", "space_group": "P-43m", "property": "surface energy and work function", "of": {"face": "(3 3 1)", "terminations": ["2 O, with CuAs (out of Cu3As) at 0.23 Å and O at 0.77 Å beneath it as cut", "2 Cu (out of Cu3As), with O at 0.09 Å and O at 0.51 Å beneath it as cut"]}, "method": {"name": "r²SCAN on a slab", "program": "dft", "known_error": "In our r²SCAN tests, work functions were 0.2 eV too low on average and up to 0.7 (37 faces of 16 crystals), and five elements' mean surface energies within 21% of measurement; compounds' are untested."}, "notes": ["The surface stress is rough: in our test on one face of a metal, it went from 0.8 to 1.9 N/m with the mesh and the thickness.", "The cut isn't flat, but goes round some atoms.", "The cut breaks 9.9 Cu–O (2.08 Å) and 3.3 As–O (1.72 Å) bonds per nm², for the two new faces together.", "The slab's two sides differ, so its energy and stress are their means, and any pair of numbers is in the order of the terminations.", "The slab is bare and stoichiometric. A learned potential (PET-OMat) chose its cut and starting positions, from which r²SCAN relaxed it, with its middle held. A reconstruction may have been missed, and no other thickness was tried.", "The remaining notes are on the crystal's structure and ground state.", "r²SCAN binds monovalent Cu in oxides too weakly against divalent Cu and the metal, by about 0.1 eV for each Cu atom in our test against measurement. So it makes Cu₂O unstable against CuO and Cu, though the real one is stable.", "r²SCAN puts Cu's and Ag's filled d levels too high, so such a compound's gap is typically 0.8 to 1.5 eV too narrow, and can close."], "caution": "Some of these results are doubtful; see the notes after them.", "values": {"mean_surface_energy_J_per_m2": null, "work_function_eV": [4.88, 5.0], "mean_tensile_surface_stress_averaged_over_directions_N_per_m": 1.7, "outer_atoms_move_out_from_slab_middle_A": [{"O": -0.15}, {"Cu": -0.4}]}, "structure": {"cell": {"a": 4.577}, "sites": [["Cu", "3c", 0, 0.5, 0.5], ["As", "1a", 0, 0, 0], ["O", "4e", 0.2167, 0.2167, 0.2167]], "relaxed_in": "r²SCAN", "starting_structure": "a calculated one from the Open Quantum Materials Database", "slab": {"atoms": 80, "thickness_A": 10.5, "surface_cell": {"a": 6.47, "b": 14.47, "gamma": 77.1}}}, "ground_state": {"method": "r²SCAN", "program": "dft", "energy_above_hull_meV_per_atom": 161, "magnetic_order": "none"}, "notes_on_the_results": {"notes": ["Relaxed in a learned potential, the crystal would itself distort in this face's cell. That may have lowered the surface energy by up to 0.15 J/m², so it isn't given as a value. The slab's free planes may have distorted too, so its other values are less sure.", "The atoms of so soft a crystal can stay where the learned potential left them, with forces under the limit, so the outer atoms' moves are unsure.", "Another cut of this face, which the learned potential puts about as low or lower, wasn't calculated to the end or failed a check."]}, "run_times": {"this_property": ["The learned potential PET-OMat, first guess at the structure, which DFT may not use (8 atoms): 10 s on 4 vCPUs (AMD EPYC).", "The learned potential PET-OMat, screening and relaxations of candidate slabs, 3 runs (at most 112 atoms): from 2.0 min (1 face) to 7.3 min (9 faces) on 16 vCPUs, summing to 12 min.", "r²SCAN relaxation in a fixed cell, 4 runs (cell with vacuum): from 64 s (32 atoms, 48 k-points, 6 steps) to 5.5 min (80 atoms, 18 k-points, 7 steps) on 16 vCPUs (AMD EPYC), summing to 13 min.", "r²SCAN single point, 6 runs: from 34 s (8 atoms, 2,232 k-points) to 4.9 min (80 atoms, 36 k-points, cell with vacuum) on 16 vCPUs (AMD EPYC), summing to 15 min.", "r²SCAN single point (8 atoms, 2,268 k-points): 88 s on 4 vCPUs (AMD EPYC).", "Together these used 11 vCPU-hours.", "These runs were for 4 cuts of its faces together."]}}